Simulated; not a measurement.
{"formula": "LaScCu2Sn2", "space_group": "P-3m1", "property": "electric field gradients and quadrupole couplings", "method": {"name": "r²SCAN", "program": "dft", "known_error": "In our tests on 74 crystals, 83 quadrupole couplings of various elements lay typically 10% from the measured ones, and within 25% four times in five, though small ones can be far off."}, "notes": ["The gradients are for atoms at rest. Vzz is the tensor's principal value of largest size. A coupling is the size of eQVzz/h, for the isotope's tabulated quadrupole moment Q (Stone, IAEA, INDC(NDS)-0833, 2021).", "Spin–orbit coupling is left out, which can move the gradients at and beside Sn. In our tests it moved some heavy elements' by next to nothing, and Bi's in Bi₂Se₃ by over half."], "caution": "Some of these results are doubtful; see the notes after them.", "structure": {"cell": {"a": 4.475, "c": 7.569}, "sites": [["La", "1a", 0, 0, 0], ["Sc", "1b", 0, 0, 0.5], ["Cu", "2d", "1/3", "2/3", 0.3367], ["Sn", "2d", "1/3", "2/3", 0.7242]], "relaxed_in": "r²SCAN", "starting_structure": "a calculated one from the Open Quantum Materials Database"}, "values": {"sites": {"La": {"Vzz_1e21_V_per_m2": -3.72, "asymmetry": 0.0, "isotope": "139La", "quadrupole_coupling_size_MHz": 18.5, "highest_NQR_line_MHz": 3.97}, "Sc": {"Vzz_1e21_V_per_m2": -0.11, "asymmetry": 0.0, "isotope": "45Sc", "quadrupole_coupling_size_MHz": 0.602, "highest_NQR_line_MHz": 0.129}, "Cu": {"Vzz_1e21_V_per_m2": 1.63, "asymmetry": 0.0, "Vzz_axis": "along c (towards a neighbouring Sn)", "isotope": "63Cu", "quadrupole_coupling_size_MHz": 8.69, "highest_NQR_line_MHz": 4.34}, "Sn": {"Vzz_1e21_V_per_m2": 2.77, "asymmetry": 0.0}}}, "ground_state": {"method": "r²SCAN", "program": "dft", "energy_above_hull_meV_per_atom": 5, "magnetic_order": "none"}, "notes_on_the_results": {"notes": ["By Löwdin's projections, Cu's d orbitals hold 9.74 electrons, and dxy + dx²−y² − (dxz + dyz)/2 − dz² is −0.05, with z along the axis of Vzz. These counts move charge from anions to cations, so they compare only between sites with like neighbours, and to about 0.03 electron. A positive imbalance makes Vzz more positive, but uneven p orbitals, which aren't counted, often outweigh it.", "At La, Sc and Sn, a coarser mesh of k-points may change the gradient by up to a quarter, or by 0.04 × 10²¹ V/m² where it is small.", "The remaining notes are on the crystal's structure and ground state.", "The crystal's relaxation began in space group P3m1 with 6 atoms in the primitive cell, and ended within 0.03 Å of the higher symmetry of space group P-3m1."]}, "run_times": {"this_property": ["r²SCAN single point with electric field gradients (6 atoms, 3,564 k-points): 15 s on 16 vCPUs (AMD EPYC).", "r²SCAN single point with electric field gradients (6 atoms, 1,728 k-points): 27 s on 4 vCPUs (AMD EPYC).", "r²SCAN single point (6 atoms, 847 k-points): 22 s on 4 vCPUs (AMD EPYC).", "Together these used 7.3 vCPU-minutes."]}}